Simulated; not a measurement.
{"formula": "PbScPuO6", "space_group": "P-31c", "property": "magnetic ground state among collinear orders", "method": {"name": "r²SCAN", "program": "dft", "known_error": "On compounds of Ce, Yb and the actinides in our tests, it told rightly whether a magnet has a net moment or is an antiferromagnet in 29 of 41, and gave moments to 30 of 43 that have no magnetic order."}, "notes": ["The moments are spins alone, and a site's is that within a sphere whose radius is about 0.4 of its atom's shortest bond.", "The values with spin–orbit coupling rest on a further run, with no atom moved and the spins started along c. All the others leave it out. A small change in an actinide's spin doesn't show that the coupling matters little.", "A partly filled 5f shell has several states in r²SCAN, and a calculation can end in one that is up to 0.1 eV per atom above the lowest, with another gap and another ranking of the magnetic orders.", "The moments on plutonium are the spins alone, without the orbital moment, which opposes the spin and is usually as large or larger. The real moments on plutonium, and their order, may be quite different, or they may vanish.", "r²SCAN puts the filled 5f levels of plutonium too high and the empty ones too low, so the real gap may be much wider than r²SCAN's, as it was by 1.5 to 2 eV in our tests of three dioxides.", "With spin–orbit coupling a gap in r²SCAN is usually too narrow, so it needn't be nearer the real one than the gap without."], "caution": "Some of these results are doubtful; see the notes after them.", "values": {"magnetic_order": "antiferromagnetic", "kind_of_order_is_decided_in_this_method": true, "net_moment_μB_per_formula_unit": 0.0, "site_moments_μB": {"Pu": [1.17, -1.17], "O": [0.06, -0.06]}, "with_spin_orbit": {"sizes_of_spin_moments_μB": {"Pu": 1.07}}, "without_it_on_the_same_k_points": {"sizes_of_spin_moments_μB": {"Pu": 1.17}}, "list_of_orders": [{"order": "the ground state's order (spins opposed in 2/3 of the Pu–Pu pairs at 5.53 Å and 1/3 at 6.08 Å)", "energy_meV_per_magnetic_atom": -0.5}, {"order": "spins opposed in 2/3 of the Pu–Pu pairs at 5.53 Å and half at 6.08 Å", "energy_meV_per_magnetic_atom": -0.3}, {"order": "spins opposed in none of the Pu–Pu pairs at 5.53 Å and all at 6.08 Å", "energy_meV_per_magnetic_atom": -0.2}, {"order": "spins opposed in none of the Pu–Pu pairs at 5.53 Å and half at 6.08 Å", "energy_meV_per_magnetic_atom": -0.1}, {"order": "parallel spins", "energy_meV_per_magnetic_atom": 0}]}, "structure": {"cell": {"a": 5.531, "c": 10.352}, "sites": [["Pb", "2b", 0, 0, 0], ["Sc", "2c", "1/3", "2/3", 0.25], ["Pu", "2d", "2/3", "1/3", 0.25], ["O", "12i", 0.0151, 0.3773, 0.6458]], "relaxed_in": "r²SCAN", "starting_structure": "a calculated one from the Alexandria database"}, "ground_state": {"method": "r²SCAN", "program": "dft", "energy_above_hull_meV_per_atom": 69}, "notes_on_the_results": {"notes": ["By their coarse meshes of k-points, the list's energies can be several meV off.", "The lowest orders that were compared lie within 1 meV per magnetic atom of each other, so in this method the crystal would order only below about 10 K, if at all, unless other pairs of spins couple more strongly.", "Spins are opposed in 2/3 of the Pu–Pu pairs at 5.53 Å and in 1/3 at 6.08 Å. The spins form (100) layers 1.6 to 3.2 Å apart, two up and two down.", "This is the lowest state found from seven collinear starts. The list's distances and energies, per Pu, are from rougher runs with fewer k-points, on the structure relaxed from parallel spins. With the full k-points, and relaxed only where that promised a gain, this state lies 0.5 meV per Pu below parallel spins. Relaxing this order promised next to no gain, so its structure is the one to which the parallel start relaxed. The list leaves out further states, from 0.0 up.", "The ground state's band edges weren't searched for again with spin–orbit coupling, so its gap with that may be too wide."]}}